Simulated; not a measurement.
{"formula": "Sr2Ti2As2OF2", "space_group": "I4/mmm", "property": "phonon spectrum", "method": {"name": "harmonic phonons by finite displacements in r²SCAN", "program": "The DFT code for the forces and phonopy 4.13 for the interpolation, with our own scripts for the force constants and sums", "known_error": "In our tests of r²SCAN on magnetic insulators, mostly with a U, the highest optical frequency at Γ, without any longitudinal shift, was typically 1% from the measured one and at worst 35% (17 crystals), and the entropy, which lacks the spins' part, up to 22% too low (4)."}, "notes": ["The force constants are from frozen waves at 8 distinct wavevectors, on a superlattice that is at least 11 Å across.", "The k-mesh stands for a supercell 40 Å across, and not the 48 or more that we aim at in a metal, to keep within our limits on one calculation's memory and time.", "In its magnetic state the force constants repeat in a cell 2 times the primitive one, in which modes are counted.", "The modes are counted in a larger cell than the crystal's primitive one, and each wave holds several of the crystal's own. So Γ, the zone's boundary and a wave that doubles the cell are here the larger cell's, and no frequency counts as the crystal's value at one of those.", "The sums over the modes are given whether or not the crystal survives to each temperature, and leave out anharmonicity, thermal expansion and the spins' part.", "An instability between the calculated wavevectors could be missed, as could a weak one to a uniform strain.", "The Debye temperature is that of a Debye spectrum with the same mean frequency, and can lie far from the usual one, which rests on the sound waves.", "Wavevectors q are in the reciprocal axes of the conventional cell.", "The remaining notes are on the crystal's structure and ground state.", "r²SCAN can choose the wrong magnetic order, or give one to a crystal that really has none."], "caution": "Some of these results are doubtful; see the notes after them.", "structure": {"cell": {"a": 4.048, "c": 19.511}, "sites": [["Sr", "4e", 0, 0, 0.1774], ["Ti", "4c", 0, 0.5, 0], ["As", "4e", 0, 0, 0.4081], ["O", "2a", 0, 0, 0], ["F", "4d", 0, 0.5, 0.25]], "relaxed_in": "r²SCAN", "starting_structure": "a calculated one from the Materials Project"}, "values": {"has_imaginary_modes": false, "highest_frequency_cm-1": 584, "dispersion_in_the_larger_cell_cm-1": {"(ζ, 0, 0)": {"ζ = 0": [0, 0, 0, 78, 78, 88, 100, 108, 109, 109, 110, 118, 118, 136, 137, 150, 150, 151, 153, 162, 162, 166, 167, 170, 171, 176, 183, 191, 193, 200, 209, 209, 209, 226, 233, 236, 236, 246, 246, 251, 263, 263, 269, 306, 306, 324, 324, 333, 339, 423, 520, 520, 567, 567], "ζ = 1/2*": [73, 73, 91, 92, 94, 94, 96, 96, 104, 104, 117, 117, 124, 127, 146, 146, 153, 156, 163, 165, 167, 168, 168, 172, 176, 180, 180, 187, 188, 206, 226, 231, 235, 242, 242, 246, 252, 252, 252, 258, 272, 272, 273, 273, 294, 294, 295, 295, 316, 316, 502, 510, 553, 584], "ζ = 1": [47, 47, 53, 53, 63, 76, 100, 108, 110, 115, 115, 118, 118, 136, 136, 149, 149, 151, 153, 162, 162, 166, 167, 170, 174, 176, 183, 191, 193, 199, 200, 209, 209, 231, 233, 236, 236, 246, 246, 251, 263, 263, 307, 307, 309, 314, 324, 333, 339, 423, 520, 520, 567, 567]}, "(ζ, ζ, 0)": {"ζ = 0": [0, 0, 0, 78, 78, 88, 100, 108, 109, 109, 110, 118, 118, 136, 137, 150, 150, 151, 153, 162, 162, 166, 167, 170, 171, 176, 183, 191, 193, 200, 209, 209, 209, 226, 233, 236, 236, 246, 246, 251, 263, 263, 269, 306, 306, 324, 324, 333, 339, 423, 520, 520, 567, 567], "ζ = 1/4*": [68, 77, 78, 83, 85, 88, 94, 100, 103, 115, 126, 128, 135, 141, 143, 144, 148, 148, 149, 152, 155, 168, 172, 173, 174, 180, 182, 188, 192, 214, 224, 224, 226, 229, 240, 241, 246, 247, 253, 265, 266, 266, 266, 280, 305, 306, 321, 322, 329, 334, 532, 543, 549, 563], "ζ = 1/2": [47, 47, 53, 53, 63, 76, 100, 108, 110, 115, 115, 118, 118, 136, 136, 149, 149, 151, 153, 162, 162, 166, 167, 170, 174, 176, 183, 191, 193, 199, 200, 209, 209, 231, 233, 236, 236, 246, 246, 251, 263, 263, 307, 307, 309, 314, 324, 333, 339, 423, 520, 520, 567, 567]}, "(0, 0, ζ)": {"ζ = 0": [0, 0, 0, 78, 78, 88, 100, 108, 109, 109, 110, 118, 118, 136, 137, 150, 150, 151, 153, 162, 162, 166, 167, 170, 171, 176, 183, 191, 193, 200, 209, 209, 209, 226, 233, 236, 236, 246, 246, 251, 263, 263, 269, 306, 306, 324, 324, 333, 339, 423, 520, 520, 567, 567], "ζ = 1/2*": [26, 26, 38, 69, 69, 87, 100, 108, 110, 112, 112, 118, 118, 136, 136, 150, 150, 152, 152, 162, 162, 166, 167, 170, 173, 173, 183, 192, 192, 200, 204, 209, 209, 229, 233, 236, 236, 246, 246, 251, 263, 263, 286, 307, 307, 322, 325, 333, 339, 423, 520, 520, 567, 567], "ζ = 1": [47, 47, 53, 53, 63, 76, 100, 108, 110, 115, 115, 118, 118, 136, 136, 149, 149, 151, 153, 162, 162, 166, 167, 170, 174, 176, 183, 191, 193, 199, 200, 209, 209, 231, 233, 236, 236, 246, 246, 251, 263, 263, 307, 307, 309, 314, 324, 333, 339, 423, 520, 520, 567, 567]}}, "density_of_states": {"bin_width_cm-1": 40, "percent_of_modes": [0, 5, 16, 15, 18, 11, 14, 9, 3, 1, 0, 0, 1, 4, 2]}, "mean_frequency_cm-1": 215, "mean_frequency_by_element_cm-1": {"Sr": 129, "Ti": 218, "As": 153, "O": 421, "F": 258}, "debye_temperature_of_the_mean_frequency_K": 413, "widest_gap_cm-1": 79, "branch_groups": [{"branches": 50, "range_cm-1": [0, 423], "kinetic_energy_percent": {"As": 24, "F": 24, "Sr": 24, "Ti": 23}}, {"branches": 4, "range_cm-1": [502, 584], "kinetic_energy_percent": {"O": 92}}], "zero_point_energy_meV_per_atom": 40.1, "vibrational_free_energy_meV_per_atom": {"50 K": 40, "100 K": 37, "200 K": 22, "298 K": -3, "600 K": -122, "1000 K": -338}, "vibrational_entropy_J_per_K_mol_atoms": {"50 K": 2.2, "100 K": 8.5, "200 K": 20.3, "298 K": 28.8, "600 K": 45.3, "1000 K": 57.8}, "isochoric_heat_capacity_J_per_K_mol_atoms": {"50 K": 5.2, "100 K": 13.2, "200 K": 20.1, "298 K": 22.4, "600 K": 24.2, "1000 K": 24.7}, "isochoric_specific_heat_at_298_K_J_per_g_K": 0.425, "mean_on_site_force_constant_N_per_m": {"Sr": 99, "Ti": 159, "As": 114, "O": 192, "F": 78}, "rms_displacement_along_one_axis_at_298_K_Å": {"Sr": 0.09, "Ti": 0.082, "As": 0.081, "O": 0.094, "F": 0.098}, "rms_displacement_along_one_axis_at_0_K_Å": {"Sr": 0.042, "Ti": 0.045, "As": 0.041, "O": 0.058, "F": 0.062}, "rms_displacement_by_axis_at_298_K_Å": {"Sr": {"c": 0.096, "perpendicular to c": 0.087}, "Ti": {"c": 0.092, "perpendicular to c": 0.077}, "As": {"c": 0.079, "perpendicular to c": 0.082}, "O": {"c": 0.134, "perpendicular to c": 0.066}, "F": {"c": 0.105, "perpendicular to c": 0.095}}}, "ground_state": {"method": "r²SCAN", "program": "dft", "energy_above_hull_meV_per_atom": 0, "magnetic_order": "antiferromagnetic"}, "notes_on_the_results": {"notes": ["With so small a gap the electrons are smeared by 0.15 eV, as a metal's are, which can put some of them across it.", "The band gap in r²SCAN is too small for Born charges, so the LO–TO splitting is left out near Γ, and the top of each band of modes may be too low. So may the highest frequency, and any gap between the bands may be too wide or not be real.", "At Γ the optical modes are at 78 (×2), 88, 100, 108, 109, 109, 110, 118, 118, 136, 137, 150, 150, 151, 153, 162, 162, 166, 167, 170, 171, 176, 183, 191, 193, 200, 209, 209 (×2), 226, 233, 236 (×2), 246 (×2), 251, 263, 263, 269, 306 (×2), 324, 324, 333, 339, 423, 520, 520, 567 and 567 cm⁻¹.", "On the zone's boundary, where a wave doubles the cell, the lowest mode at each point is 47 cm⁻¹ at q = (0, 0, 1), 71 cm⁻¹ at q = (1/4, 1/4, 0), 73 cm⁻¹ at q = (1/2, 0, 1/2), 74 cm⁻¹ at q = (1/4, 1/4, 1/2) and 76 cm⁻¹ at q = (1/4, 1/4, 1). The softest has 47% of its kinetic energy on As and 41% on Ti, and moves the atoms mostly perpendicular to c.", "The forces are those of its calculated antiferromagnetic order at 0 K.", "The dispersion's lines are in the reciprocal axes of the conventional cell, and run from Γ up to the wave that doubles the cell in which modes are counted, so each point also has the modes that are folded onto it. A point with * is interpolated, which is least sure for the lowest branches, and can make a real mode imaginary. The moments make some equivalent directions unlike. Each line is only one of those, and its indices don't say which. Without the LO–TO splitting, its longitudinal modes may be too low at ζ = 0, and any interpolated point is less sure.", "The remaining notes are on the crystal's structure and ground state.", "In its magnetic order, a distortion shifts atoms by up to 0.03 Å, which is averaged out in the structure that is given.", "Without a U, the gap in r²SCAN of a compound with moments on an open d shell can be several times too narrow."]}, "run_times": {"this_property": ["r²SCAN single point, 149 runs (spin-polarised): from 54 s (36 atoms, 96 k-points) to 6.5 min (72 atoms, 48 k-points) on 16 vCPUs (AMD EPYC), summing to 8.3 h.", "phonopy, phonon spectrum and thermal properties from given force constants (18 atoms): 2 s on 4 vCPUs (Intel Xeon).", "phonopy, phonon density of states from given force constants (18 atoms): 1 s on 4 vCPUs (Intel Xeon).", "phonopy, phonon dispersion from given force constants (18 atoms): 1 s on 4 vCPUs (Intel Xeon).", "Together these used 133 vCPU-hours."]}}